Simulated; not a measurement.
{"formula": "HfTiZnC", "space_group": "R3m", "property": "orbital make-up of the electronic states", "method": {"name": "r²SCAN, with Löwdin's projections of the states", "program": "our DFT code", "known_error": "In our tests on 61 crystals, our DFT code and VASP agreed within 0.05 eV on a centre and 1 point on a share nine times in ten, but another choice of orbitals often changes a share by 10 to 60% of itself, and typically moves a centre by 0.1 eV, or by 0.3 for an early metal's d and 0.7 for a metal's p."}, "notes": ["Our DFT code projects the states on free atoms' orbitals, made orthogonal by Löwdin's method, and our own script averages over energy, so counts and shares are approximate.", "A shell's centre is the mean energy of the middle 80% of its filled states, over all its element's atoms, and its marks are the means around their 10% and 90% points. Its count includes its share of the bonds, so a formally empty shell has one too.", "In our tests against measurement (in arXiv:1505.05245 and arXiv:2007.11150), r²SCAN put the d states of Zn and Cd 1.6 to 3.2 eV too high.", "Energies are from the Fermi level, and states are counted down to −17 eV. A shell may have gaps between its marks, so its centre is a mean and needn't be a level. Weight in a distant band can pull a mark far out, and the centre too.", "Densities of states are of both spins, and are converged to about 5%, except beside narrow peaks and in dips. Those at the Fermi level are averaged over about 0.1 eV, so beside a steep edge they take in its tail.", "The rest of the states lies in shells that aren't named, such as most elements' outer s, or in no orbital, as between the atoms. Most metals' empty p shells aren't projected on, so their neighbours' counts and shares take in part of that weight.", "These states are calculated without spin–orbit coupling, which would split Hf 5d."], "values": {"filled_shells": {"Hf 5d": {"electrons_per_atom": 3.2, "centre_eV": -2.72, "lower_mark_eV": null, "upper_mark_eV": -0.6}, "Ti 3d": {"electrons_per_atom": 2.9, "centre_eV": -2.18, "lower_mark_eV": -6.1, "upper_mark_eV": -0.5}, "Zn 3d": {"electrons_per_atom": 9.9, "centre_eV": -7.18, "lower_mark_eV": -7.4, "upper_mark_eV": -7.0}, "C 2p": {"electrons_per_atom": 3.4, "centre_eV": -3.5, "lower_mark_eV": -5.1, "upper_mark_eV": -2.3}}, "states_at_the_fermi_level_per_eV_per_atom": 0.5, "mean_states_per_eV_per_atom_in_ranges_from_the_fermi_level": {"−1.5 to 0 eV": 0.62, "−0.3 to 0 eV": 0.36, "0 to 0.3 eV": 0.52, "0 to 1.5 eV": 0.46}, "shares_at_the_fermi_level_percent": {"Ti 3d": 38, "Hf 5d": 30, "C 2p": 6, "the rest": 26}, "states_at_the_fermi_level_per_eV_per_atom_of_its_element": {"Hf 5d": 0.6, "Ti 3d": 0.77, "Zn 3d": 0.008, "C 2p": 0.12}}, "structure": {"cell": {"a": 3.162, "c": 20.549}, "sites": [["Hf", "3a", 0, 0, 0], ["Ti", "3a", 0, 0, 0.4509], ["Zn", "3a", 0, 0, 0.2227], ["C", "3a", 0, 0, 0.7307]], "relaxed_in": "r²SCAN", "starting_structure": "a calculated one from the Alexandria database"}, "ground_state": {"method": "r²SCAN", "program": "our DFT code", "energy_above_hull_meV_per_atom": 78, "magnetic_order": "none"}, "notes_on_the_results": {"notes": ["Part of Hf 5d lies far down, among the s bands, which pull its lower mark down to −7.9 eV, so that isn't given as a value.", "Within 1.5 eV of the Fermi level the density of states, per eV and atom and averaged over about 0.1 eV, is highest (1.13) at −1.10 eV. It stays above half of that from −1.43 to −0.68 eV. Within 1.5 eV of the Fermi level it is lowest (0.32) at −0.35 eV."]}, "run_times": {"this_property": ["Our DFT code, r²SCAN single point with density of states (4 atoms, 13×13×13 k-mesh, 24×24×24 k-mesh for the density of states): 21 s on 16 vCPUs (AMD EPYC)."]}}